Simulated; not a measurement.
{"formula": "SrAgSb", "space_group": "P6_3/mmc", "property": "refractive index and optical absorption", "method": {"name": "r²SCAN+rVV10 by independent particles, moved to HSE06's gap, without excitons, local fields, phonons or spin–orbit coupling", "program": "dft", "known_error": "In our tests on 54 crystals with direct gaps over 1.2 eV, it missed the refractive index measured below the gap by 3% on average, while Abbe numbers were about a quarter too high, and absorption near the edge was often only half the measured."}, "notes": ["If p, d or f levels of Sb form a band edge, spin–orbit coupling mixes them, which can shrink the spread between polarisations.", "The onsets share the error of HSE06's gap. In our tests on 80 compounds of Cu or Ag, HSE06 missed the measured gap by 0.35 eV on average, and was usually too narrow.", "The remaining notes are on the crystal's structure and ground state.", "With spin–orbit coupling a gap in r²SCAN+rVV10 is usually too narrow, so it needn't be nearer the real one than the gap without."], "caution": "Some of these results are doubtful; see the notes after them.", "values": {"refractive_index_at_long_wavelengths": 3.49, "electronic_permittivity": 12.2, "refractive_index_at_589_nm": 4.45, "refractive_index_at_589_nm_by_polarisation": {"across c": 4.54, "along c": 4.32}, "birefringence_at_long_wavelengths": 0.535, "birefringence_at_589_nm": 0.227, "abbe_number": null, "onset_of_direct_absorption_at_1_per_μm_eV": 1.02, "onset_above_band_gap_eV": 0.58, "onset_of_direct_absorption_at_10_per_μm_eV": 1.92, "direct_absorption_at_589_nm_per_μm": 14, "efficiency_of_an_ideal_solar_cell_0.5_μm_thick_by_direct_absorption_percent": 7.7}, "structure": {"cell": {"a": 4.762, "c": 8.562}, "sites": [["Sr", "2a", 0, 0, 0], ["Ag", "2c", "1/3", "2/3", 0.25], ["Sb", "2d", "1/3", "2/3", 0.75]], "relaxed_in": "r²SCAN+rVV10", "starting_structure": "a calculated one from the Open Quantum Materials Database"}, "ground_state": {"method": "r²SCAN+rVV10", "program": "dft", "energy_above_hull_meV_per_atom": 0, "magnetic_order": "none"}, "notes_on_the_results": {"notes": ["Every transition is moved up by 0.27 eV, which makes the least direct gap 0.96 eV, as in HSE06. The band gap in HSE06 is 0.44 eV, and without phonons nothing is absorbed between the two.", "The transition across r²SCAN+rVV10's least direct gap, at Γ, is allowed: its Kane energy 2|p|²/m is 4.42 eV, as a mean over polarisations (6.6 across c and 0.00 along c). Several states lie at each end, and the Kane energy is summed over those at one end.", "Some polarisation reaches 1 per μm at 1.00 eV, and at 2.17 eV all of them do, a spread of 1.17 eV. By axis, it is first reached at 1.00 eV across c and 2.17 eV along c.", "Up to 8 eV, the mean ε₂, smoothed by 0.1 eV, has a peak of 30 at 2.6 eV.", "Light of 589 nm lies above the direct gap, so the index there is the real part of a complex one, which we haven't tested and which can change fast with the wavelength. The mean index rises by 1.3917 from 656 to 486 nm, for an Abbe number of 2.5, which doesn't count, since the crystal absorbs at or near those wavelengths.", "Sunlight (AM1.5G) offers 66.8 mA/cm² above the band gap of 0.44 eV, of which a film 500 nm thick on a mirror, with no reflection at its front, absorbs 46.7 by direct transitions. With only the radiative loss of a perfect absorber with that gap, a film's efficiency would be 7.7%. With so indirect a gap a real film also absorbs with a phonon's help, as silicon does, and could be far more efficient.", "Spin–orbit coupling, which is left out, narrows the least direct gap by 0.18 eV, and may move the onsets by as much. A solar cell's efficiency could be far from this one.", "The remaining notes are on the crystal's structure and ground state.", "The crystal's relaxation began in space group P6_3mc with 6 atoms in the primitive cell, and ended within 0.03 Å of the higher symmetry of space group P6_3/mmc.", "Learned potentials relaxed some other structures of this formula and put them higher, and DFT didn't calculate them, so one may still be lower.", "In r²SCAN+rVV10, a gap as narrow as this crystal's is often half the real one, or less."]}, "run_times": {"this_property": ["HSE06 single point (6 atoms, 144 k-points): 17 s on 16 vCPUs (AMD EPYC).", "HSE06 single point with band energies (6 atoms, 144 k-points, bands at 3 k-points): 34 s on 16 vCPUs (AMD EPYC).", "r²SCAN+rVV10 single point with independent-particle optics (6 atoms, 256 k-points, 85 bands, k·p interpolation between the k-points): 42 s on 4 vCPUs (AMD EPYC).", "r²SCAN+rVV10 single point with independent-particle optics (6 atoms, 256 k-points, 1 k-point for the optics, 20 empty bands): 16 s on 4 vCPUs (AMD EPYC).", "Together these used 17 vCPU-minutes."]}}